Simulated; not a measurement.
{"formula": "Cu2CdSiTe2S2", "space_group": "C2", "property": "orbital make-up of the electronic states", "method": {"name": "r²SCAN, with Löwdin's projections of the states", "program": "our DFT code", "known_error": "In our tests on 61 crystals, our DFT code and VASP agreed within 0.05 eV on a centre and 1 point on a share nine times in ten, but another choice of orbitals often changes a share by 10 to 60% of itself, and typically moves a centre by 0.1 eV, or by 0.3 for an early metal's d and 0.7 for a metal's p."}, "notes": ["Our DFT code projects the states on free atoms' orbitals, made orthogonal by Löwdin's method, and our own script averages over energy, so counts and shares are approximate.", "A shell's centre is the mean energy of the middle 80% of its filled states, over all its element's atoms, and its marks are the means around their 10% and 90% points. Its count includes its share of the bonds, so a formally empty shell has one too.", "In our tests against measurement (in arXiv:1505.05245 and arXiv:2007.11150), r²SCAN put the d states of Zn and Cd 1.6 to 3.2 eV too high.", "Energies are from the valence-band top, and states are counted down to −12 eV, or −17 for Cd 4d, Si 3p, Te 5s, Te 5p and S 3p. A shell may have gaps between its marks, so its centre is a mean and needn't be a level. Weight in a distant band can pull a mark far out, and the centre too.", "The shares of the highest filled and the lowest empty state are means over any states that are degenerate with them. Those within 0.3 eV can differ, since a flatter band nearby can outweigh that state.", "These states are calculated without spin–orbit coupling, which would split Te 5p.", "The remaining notes are on the crystal's structure and ground state.", "r²SCAN puts Cu's and Ag's filled d levels too high, so such a compound's gap is typically 0.6 to 1.1 eV too narrow, and can close."], "caution": "Some of these results are doubtful; see the notes after them.", "values": {"filled_shells": {"Cu 3d": {"electrons_per_atom": 9.8, "centre_eV": -1.99, "lower_mark_eV": -3.6, "upper_mark_eV": -0.9}, "Cd 4d": {"electrons_per_atom": 10.0, "centre_eV": -9.12, "lower_mark_eV": -9.3, "upper_mark_eV": -8.9}, "Si 3p": {"electrons_per_atom": 2.3, "centre_eV": null, "lower_mark_eV": null, "upper_mark_eV": -2.1}, "Te 5s": {"electrons_per_atom": 1.8, "centre_eV": -11.62, "lower_mark_eV": -12.3, "upper_mark_eV": -6.4}, "Te 5p": {"electrons_per_atom": 4.6, "centre_eV": -3.09, "lower_mark_eV": -5.8, "upper_mark_eV": -0.7}, "S 3p": {"electrons_per_atom": 4.8, "centre_eV": -4.38, "lower_mark_eV": -6.9, "upper_mark_eV": -1.4}}, "shares_within_0.3_eV_of_the_valence_band_top_percent": {"Cu 3d": 40, "Te 5p": 38, "S 3p": 17, "Si 3p": 1, "Te 5s": 1, "the rest": 4}, "shares_within_0.3_eV_of_the_conduction_band_bottom_percent": {"Te 5p": 13, "Te 5s": 10, "S 3p": 10, "Cu 3d": 3, "Si 3p": 1, "the rest": 64}, "shares_of_the_highest_filled_state_percent": {"Cu 3d": 37, "Te 5p": 35, "S 3p": 23, "Cd 4d": 1, "Te 5s": 1, "the rest": 3}, "shares_of_the_lowest_empty_state_percent": {"Te 5s": 12, "Te 5p": 9, "S 3p": 6, "Cu 3d": 2, "the rest": 70}}, "structure": {"cell": {"a": 12.281, "b": 5.805, "c": 5.792, "beta": 115.89}, "sites": [["Cu", "4c", 0.25, 0, 0.3014], ["Cd", "2a", 0, 0.4802, 0], ["Si", "2b", 0, 0.0436, 0.5], ["Te", "4c", 0.1387, 0.7884, 0.8628], ["S", "4c", 0.126, 0.2372, 0.4034]], "relaxed_in": "r²SCAN", "starting_structure": "a calculated one from the Open Quantum Materials Database"}, "ground_state": {"method": "r²SCAN", "program": "our DFT code", "energy_above_hull_meV_per_atom": 58, "magnetic_order": "none"}, "notes_on_the_results": {"notes": ["Part of Si 3p lies far down, among the s bands, which pull its lower mark down to −13.6 eV, and can pull its centre too, which comes out at −6.48 eV, so neither is given as a value.", "The rest of the states lies in shells that aren't named, such as most elements' outer s, or in no orbital, as between the atoms. At the conduction-band bottom it is so large that the named shells are a poor description. Most metals' empty p shells aren't projected on, so their neighbours' counts and shares take in part of that weight."]}, "run_times": {"this_property": ["Our DFT code, r²SCAN single point with density of states (8 atoms, 6×6×6 k-mesh, 11×11×11 k-mesh for the density of states): 43 s on 16 vCPUs (AMD EPYC)."]}}